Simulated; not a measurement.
{"subject": "A step of wet etching: the Si–O bond of Si(CH=CH₂)(CH₃)₂–OSiH₃, attacked in water by water, helped by H₃PO₄, with 3 further water molecules", "context": "The cluster is a free molecule that stands for one site of a silylated oxide or low-k film, with no lattice to hold it. The etchant is met in hot phosphoric acid. Clusters and etchants are crossed systematically, so this needn't be a workable etch, and one step's rate isn't a film's etch rate.", "cluster_smiles": "C=C[Si:1](C)(C)[O:2][SiH3]", "etchant_smiles": "[OH2:3].OP(O)(O)=O", "numbered_atoms": "1 is the centre, 2 leaves it, and 3 or an atom like it attacks. Protons on N, O, S and halogens are free to move, so the names are of the starting forms.", "total_charge": 0, "method": {"search": "A learned potential (OrbMol-v2), with a correction for the solvent that we fitted to DFT, searched at random for the complexes, intermediates and saddles, with protons passing directly or by way of the other molecules. It kept only paths on which the named etchant breaks the named bond, though a water may bind the centre too, and which leave the cluster's other bonds whole. So an attack by another of the molecules, on another bond or on a capping group may be faster. Most of that search ran on a quicker network that we taught to copy the potential, which then refined the lowest. All structures are closed shells, so no path by way of radicals, or of the solid's own electrons and holes, was searched.", "structures_and_vibrations": "B3LYP-D4 in PySCF, in a C-PCM continuum of water with SMD's radii (but at least 2 Å for metals), then converged the lowest candidates, followed each saddle downhill to both its ends by relaxations in short steps, and gave the vibrations, by differences of its forces. Its basis is def2-SVP on H to F, and def2-TZVP on heavier atoms without the main groups' f functions, with diffuse functions on N, chalcogens and halogens. Every structure, vibration and energy here is from DFT or beyond. ", "energies": "Final energies are single points by PySCF, in the def2-TZVPD basis with density fitting, in SMD's continuum of water at 25 °C, with SMD18's radii for Br and I and at least 2 Å for each metal. Elements past Kr have def2's scalar-relativistic core potentials, and there is no other relativity, no spin–orbit coupling and no counterpoise correction. The second continuum is C-PCM, with 1.2 times the van der Waals radii (1.32 Å for H, and at least 2.4 Å for metals) and no surface tensions. The values in a vacuum are on the same structures. There most ions with two or more negative charges don't bind their last electrons, which only the basis holds in. CCSD(T) is a composite estimate of its basis limit in a vacuum, with ωB97M-V's solvation energy added: Hartree–Fock in quadruple zeta, MP2's correlation extrapolated from triple and quadruple zeta (both by PySCF), and Psi4's DLPNO-CCSD(T) less its local MP2 in triple zeta, with its normal cut-offs, but for a tight one on pairs and looser ones on triples. The bases are jun-cc-pV(n+d)Z for H, B to F and Al to Cl, cc-pwCVnZ for the d block, and aug-cc-pwCVnZ less its highest diffuse shell for the heavier p block, with core potentials from Cu on. The d block's outer cores and the heavier p block's d shells are correlated, and other cores are frozen. On 14 small reactions of ours, the local approximation was 0.014 eV (0.6% of their mean size) from canonical CCSD(T) on average, and at most 0.04 eV (3%), and bound every complex a little too weakly.", "charges_and_bond_orders": "Charges, Wiberg's bond orders (both in intrinsic atomic orbitals) and frontier levels are ωB97M-V's in SMD. Atoms are numbered by their lines in that point's own structure, and angles are in degrees.", "free_energies": "A free energy adds to each method's energy the zero-point and thermal terms of a rigid rotor and harmonic oscillator, with Grimme's free-rotor entropy for soft modes, at 1 mol/L. Each state is the lowest arrangement that was found for it, with no symmetry number or entropy of conformers, so values are for one bond. Changes of conformer and of hydrogen bonds, the moves of protons away from an intermediate's centre or within the reactants' and products' complexes, and a metal's uptake of water are all taken to be fast.", "barriers_and_rates": "The barrier is the largest rise in free energy along the path, from the separate reactants, their complex, or any intermediate that is reached before that rise's top. B3LYP-D4, with estimated thermal terms, judges which minima off the path are so reached. But where such a minimum seemed deep enough to raise the barrier, and its way in lay within about 30 kJ/mol of that top, ωB97M-V at 25 °C settles it for all methods. Every method's barrier is along the path that is lowest by ωB97M-V, which needn't be its own lowest. Rates are Eyring's, with no tunnelling or recrossing. The continuum is that of pure water at 25 °C at every temperature, which is a rough stand-in for a hot or concentrated bath, and its own entropy is counted in the energy. Bringing molecules together costs a gas's entropy here, so a barrier from the separate reactants probably grows too fast with temperature, by roughly 15 kJ/mol in 100 K, and these rates give no reliable activation energy."}, "known_errors": "These calculations missed their check against measurements, in every method. On 31 measured rates of molecules in water, ωB97M-V's barriers are 13 kJ/mol (17%) off on average, which is over a hundredfold in rate. It orders 49 of 53 clearly different pairs of molecules' rates rightly, but its differences are about as far off as the measured ones are large. Against 19 etch rates of Si, Ge and their compounds, each taken as one site's barrier, it's 27 kJ/mol (30%) off, and orders only 16 of 21 clear pairs rightly, so it doesn't predict selectivities. Its 22 activation energies are 30 kJ/mol (51%) too low on average. No molecule tested an oxidation, fluoride's attack on Si, or any bond of Si or Ge but Si–O, and nothing tested HfO₂, ZrO₂, a low-k film or any III–V compound but AlN. For Si–O bonds, ωB97M-V's barriers are 13 kJ/mol (19%) too high on average for four methylsiloxanes with H₃O⁺ and OH⁻, but 30 (30%) too low against six etch rates of silica. Water's own path also runs in such a bath, so a barrier above water's doesn't mean that this etchant slows the step. In our own tests, three new searches in place of the one, with an earlier and less thorough way of following them up, moved 102 barriers by 4 kJ/mol (6%) on average, 13 of them by over 10, and by at most 26. Converging and vibrating the structures again in a triple-zeta basis on every atom moved 21 smaller cases' barriers by 1.2 kJ/mol (1.4%) on average, and by at most 4. The forces leave out the grid's response. Adding it, on a finer grid, moved 34 structures' free energies by 0.3 kJ/mol on average (0.4% of a typical barrier), and by at most 3.", "separate_reactants": {"about": "The zero of every level is the cluster alone at 1 mol/L, and the etchant together with its waters at 1 mol/L, each in the continuum.", "cluster": {"centre": "Si3", "centre's_charge": 1.57, "centre's_neighbours": [{"atoms": "Si3–O6", "group": "O(Si), which leaves", "length_ang": 1.665, "bond_order": 0.71, "charge": -1.01, "hydrogen_bonds_accepted": 0}, {"atoms": "Si3–C2", "group": "CH(C)", "length_ang": 1.863, "bond_order": 0.8, "charge": -0.58, "angle_from_the_leaving_atom": 108}, {"atoms": "Si3–C4", "group": "CH₃", "length_ang": 1.864, "bond_order": 0.83, "charge": -0.91, "angle_from_the_leaving_atom": 109}, {"atoms": "Si3–C5", "group": "CH₃", "length_ang": 1.861, "bond_order": 0.84, "charge": -0.91, "angle_from_the_leaving_atom": 108}], "highest_filled_eV": -9.855, "lowest_empty_eV": 1.034, "imaginary_modes_counted_as_real_per_cm": ["19i"]}, "etchant_with_its_waters": {"molecules": "H₃PO₄ + 4 H₂O", "highest_filled_eV": -11.133}}, "mechanism": "associative: the centre takes a new group, and the bond breaks afterwards", "lowest_path_found": [{"point": "the reactants' complex", "molecules": "Si₂C₄H₁₂O + H₃PO₄ + 4 H₂O", "free_energy_at_25_C_kJ_per_mol": {"ωB97M-V": 20.2, "PBE0-D3(BJ)": 14.0, "r²SCAN-D4": 16.1, "LC-ωPBE-D3(BJ)": 15.9, "ωB97M-V in C-PCM": 27.7}, "energy_without_thermal_terms_by_ωB97M-V_kJ_per_mol": -41.2, "centre": "Si3", "centre's_charge": 1.55, "centre's_neighbours": [{"atoms": "Si3–O6", "group": "O(Si), which leaves", "length_ang": 1.694, "bond_order": 0.67, "charge": -0.98, "hydrogen_bonds_accepted": 1}, {"atoms": "Si3–C2", "group": "CH(C)", "length_ang": 1.863, "bond_order": 0.81, "charge": -0.58, "angle_from_the_leaving_atom": 107}, {"atoms": "Si3–C4", "group": "CH₃", "length_ang": 1.859, "bond_order": 0.84, "charge": -0.91, "angle_from_the_leaving_atom": 107}, {"atoms": "Si3–C5", "group": "CH₃", "length_ang": 1.854, "bond_order": 0.86, "charge": -0.9, "angle_from_the_leaving_atom": 107}], "imaginary_modes_counted_as_real_per_cm": ["15i"]}, {"point": "saddle 1", "what": "Between the two ends of its descents, Si3–O8 forms, H32 moves from O11 to O14 and H35 moves from O14 to O6.", "unstable_mode_per_cm": "164i", "that_mode_mostly_changes": ["O14–H35", "Si3–O8", "O6–H35"], "free_energy_at_25_C_kJ_per_mol": {"ωB97M-V": 102.3, "PBE0-D3(BJ)": 103.9, "r²SCAN-D4": 102.2, "LC-ωPBE-D3(BJ)": 101.0, "ωB97M-V in C-PCM": 117.4}, "energy_without_thermal_terms_by_ωB97M-V_kJ_per_mol": 42.0, "centre": "Si3", "centre's_charge": 1.49, "centre's_neighbours": [{"atoms": "Si3–O6", "group": "OH(Si), which leaves", "length_ang": 1.859, "bond_order": 0.46, "charge": -0.86, "hydrogen_bonds_accepted": 0}, {"atoms": "Si3–C2", "group": "CH(C)", "length_ang": 1.864, "bond_order": 0.84, "charge": -0.55, "angle_from_the_leaving_atom": 96}, {"atoms": "Si3–C4", "group": "CH₃", "length_ang": 1.865, "bond_order": 0.87, "charge": -0.88, "angle_from_the_leaving_atom": 97}, {"atoms": "Si3–C5", "group": "CH₃", "length_ang": 1.865, "bond_order": 0.87, "charge": -0.88, "angle_from_the_leaving_atom": 96}, {"atoms": "Si3–O8", "group": "OH₂", "length_ang": 2.332, "bond_order": 0.2, "charge": -0.75, "hydrogen_bonds_accepted": 0, "angle_from_the_leaving_atom": 178}], "other_changing_bonds": [{"atoms": "O6–H35", "length_ang": 1.111, "bond_order": 0.52}, {"atoms": "O11–H32", "length_ang": 1.522, "bond_order": 0.18}, {"atoms": "O14–H32", "length_ang": 1.026, "bond_order": 0.65}, {"atoms": "O14–H35", "length_ang": 1.335, "bond_order": 0.31}]}, {"point": "intermediate 1", "what": "an adduct", "molecules": "Si₂C₄H₁₅O₂⁺ + H₂PO₄⁻ + 3 H₂O", "free_energy_at_25_C_kJ_per_mol": {"ωB97M-V": 100.5, "PBE0-D3(BJ)": 103.5, "r²SCAN-D4": 102.6, "LC-ωPBE-D3(BJ)": 100.2, "ωB97M-V in C-PCM": 115.2}, "energy_without_thermal_terms_by_ωB97M-V_kJ_per_mol": 34.5, "centre": "Si3", "centre's_charge": 1.48, "centre's_neighbours": [{"atoms": "Si3–O6", "group": "OH(Si), which leaves", "length_ang": 2.06, "bond_order": 0.31, "charge": -0.85, "hydrogen_bonds_accepted": 0}, {"atoms": "Si3–C2", "group": "CH(C)", "length_ang": 1.866, "bond_order": 0.84, "charge": -0.55, "angle_from_the_leaving_atom": 90}, {"atoms": "Si3–C4", "group": "CH₃", "length_ang": 1.868, "bond_order": 0.87, "charge": -0.88, "angle_from_the_leaving_atom": 90}, {"atoms": "Si3–C5", "group": "CH₃", "length_ang": 1.868, "bond_order": 0.87, "charge": -0.88, "angle_from_the_leaving_atom": 89}, {"atoms": "Si3–O8", "group": "OH₂", "length_ang": 1.98, "bond_order": 0.37, "charge": -0.7, "hydrogen_bonds_accepted": 0, "angle_from_the_leaving_atom": 179}]}, {"point": "saddle 2", "what": "Between the two ends of its descents, Si3–O6 breaks, H30 moves from O8 to O16 and H39 moves from O16 to O15.", "unstable_mode_per_cm": "80i", "that_mode_mostly_changes": ["Si3–O6"], "free_energy_at_25_C_kJ_per_mol": {"ωB97M-V": 99.0, "PBE0-D3(BJ)": 103.3, "r²SCAN-D4": 105.6, "LC-ωPBE-D3(BJ)": 97.3, "ωB97M-V in C-PCM": 111.8}, "energy_without_thermal_terms_by_ωB97M-V_kJ_per_mol": 43.2, "note": "By ωB97M-V, with the thermal terms, it lies under a neighbouring minimum, and so is no barrier from that side.", "centre": "Si3", "centre's_charge": 1.49, "centre's_neighbours": [{"atoms": "Si3–O6", "group": "OH(Si), which leaves", "length_ang": 2.262, "bond_order": 0.21, "charge": -0.87, "hydrogen_bonds_accepted": 0}, {"atoms": "Si3–C2", "group": "CH(C)", "length_ang": 1.859, "bond_order": 0.84, "charge": -0.56, "angle_from_the_leaving_atom": 84}, {"atoms": "Si3–C4", "group": "CH₃", "length_ang": 1.86, "bond_order": 0.88, "charge": -0.87, "angle_from_the_leaving_atom": 86}, {"atoms": "Si3–C5", "group": "CH₃", "length_ang": 1.861, "bond_order": 0.87, "charge": -0.88, "angle_from_the_leaving_atom": 89}, {"atoms": "Si3–O8", "group": "OH₂", "length_ang": 1.899, "bond_order": 0.43, "charge": -0.7, "hydrogen_bonds_accepted": 0, "angle_from_the_leaving_atom": 176}], "other_changing_bonds": [{"atoms": "O8–H30", "length_ang": 1.04, "bond_order": 0.62}, {"atoms": "O16–H30", "length_ang": 1.493, "bond_order": 0.21}]}, {"point": "the products' complex", "molecules": "SiC₄H₁₀O + H₃PO₄ + SiH₄O + 3 H₂O", "free_energy_at_25_C_kJ_per_mol": {"ωB97M-V": 35.2, "PBE0-D3(BJ)": 27.5, "r²SCAN-D4": 27.8, "LC-ωPBE-D3(BJ)": 33.2, "ωB97M-V in C-PCM": 40.6}, "energy_without_thermal_terms_by_ωB97M-V_kJ_per_mol": -25.6, "centre": "Si3", "centre's_charge": 1.56, "centre's_neighbours": [{"atoms": "Si3–O6", "group": "OH(Si), which leaves", "length_ang": 3.844, "bond_order": 0, "charge": -0.87, "hydrogen_bonds_accepted": 2}, {"atoms": "Si3–C2", "group": "CH(C)", "length_ang": 1.861, "bond_order": 0.82, "charge": -0.58}, {"atoms": "Si3–C4", "group": "CH₃", "length_ang": 1.862, "bond_order": 0.83, "charge": -0.91}, {"atoms": "Si3–C5", "group": "CH₃", "length_ang": 1.863, "bond_order": 0.84, "charge": -0.91}, {"atoms": "Si3–O15", "group": "OH", "length_ang": 1.69, "bond_order": 0.7, "charge": -0.86, "hydrogen_bonds_accepted": 1}]}], "barrier": {"at_25_C_kJ_per_mol": {"ωB97M-V": 102.3, "PBE0-D3(BJ)": 103.9, "r²SCAN-D4": 105.6, "LC-ωPBE-D3(BJ)": 101.0, "ωB97M-V in C-PCM": 117.4}, "range_over_the_methods_kJ_per_mol": 16.4, "that_range_as_percent_of_ωB97M-V's_barrier": 16, "by_ωB97M-V_it_runs": "from the separate reactants to saddle 1", "its_parts_by_ωB97M-V_kJ_per_mol": {"energy_in_a_vacuum": 55.8, "the_continuum": -13.8, "zero_point_energy": 3.6, "thermal_enthalpy": -0.4, "minus_T_times_entropy": 57.2}, "the_same_rise_by_the_structures'_B3LYP-D4_kJ_per_mol": 104.3}, "rates": [{"celsius": 25, "barrier_by_ωB97M-V_kJ_per_mol": 102.3, "log10_of_the_rate_per_second_with_1_mol_per_L_of_etchant": {"ωB97M-V": -5.1, "PBE0-D3(BJ)": -5.4, "r²SCAN-D4": -5.7, "LC-ωPBE-D3(BJ)": -4.9, "ωB97M-V in C-PCM": -7.8}, "log10_of_the_dilute_rate_constant_from_the_separate_reactants_by_ωB97M-V_L_per_mol_s": -5.1}, {"celsius": 80, "barrier_by_ωB97M-V_kJ_per_mol": 113.4, "log10_of_the_rate_per_second_with_1_mol_per_L_of_etchant": {"ωB97M-V": -3.9, "PBE0-D3(BJ)": -4.1, "r²SCAN-D4": -4.2, "LC-ωPBE-D3(BJ)": -3.7, "ωB97M-V in C-PCM": -6.1}}, {"celsius": 160, "barrier_by_ωB97M-V_kJ_per_mol": 129.5, "log10_of_the_rate_per_second_with_1_mol_per_L_of_etchant": {"ωB97M-V": -2.7, "PBE0-D3(BJ)": -2.9, "r²SCAN-D4": -2.8, "LC-ωPBE-D3(BJ)": -2.5, "ωB97M-V in C-PCM": -4.5}}], "another_path": {"mechanism": "direct: no adduct of the new group was found to lie on the path", "points": ["the reactants' complex", {"point": "saddle 3", "what": "Between the two ends of its descents, Si3–O8 forms, Si3–O6 breaks, H29 moves from O8 to O16, H35 moves from O14 to O6 and H39 moves from O16 to O13.", "unstable_mode_per_cm": "126i", "that_mode_mostly_changes": ["O14–H35", "Si3–O8", "O6–H35", "Si3–O6"], "free_energy_at_25_C_kJ_per_mol": {"ωB97M-V": 103.7, "PBE0-D3(BJ)": 105.5, "r²SCAN-D4": 104.5, "LC-ωPBE-D3(BJ)": 102.5, "ωB97M-V in C-PCM": 116.2}, "energy_without_thermal_terms_by_ωB97M-V_kJ_per_mol": 42.1, "centre": "Si3", "centre's_charge": 1.48, "centre's_neighbours": [{"atoms": "Si3–O6", "group": "OH(Si), which leaves", "length_ang": 1.954, "bond_order": 0.38, "charge": -0.87, "hydrogen_bonds_accepted": 0}, {"atoms": "Si3–C2", "group": "CH(C)", "length_ang": 1.867, "bond_order": 0.83, "charge": -0.54, "angle_from_the_leaving_atom": 88}, {"atoms": "Si3–C4", "group": "CH₃", "length_ang": 1.867, "bond_order": 0.87, "charge": -0.88, "angle_from_the_leaving_atom": 93}, {"atoms": "Si3–C5", "group": "CH₃", "length_ang": 1.868, "bond_order": 0.87, "charge": -0.88, "angle_from_the_leaving_atom": 94}, {"atoms": "Si3–O8", "group": "OH₂", "length_ang": 2.079, "bond_order": 0.31, "charge": -0.71, "hydrogen_bonds_accepted": 0, "angle_from_the_leaving_atom": 175}], "other_changing_bonds": [{"atoms": "O6–H35", "length_ang": 1.1, "bond_order": 0.53}, {"atoms": "O14–H35", "length_ang": 1.355, "bond_order": 0.3}, {"atoms": "O16–H29", "length_ang": 1.612, "bond_order": 0.15}]}, "the products' complex"], "barrier_at_25_C_kJ_per_mol": {"ωB97M-V": 103.7, "PBE0-D3(BJ)": 105.5, "r²SCAN-D4": 104.5, "LC-ωPBE-D3(BJ)": 102.5, "ωB97M-V in C-PCM": 116.2}}, "net_reaction": {"about": "That bond's reaction with the neutral reagent, between separate molecules in the continuum with no explicit water, each at 1 mol/L but for water, which is pure. Against eight measured equilibria, ωB97M-V's net reactions are 28 kJ/mol (109%) too favourable for the four in which HF replaces a borate's OH, and 6 (47%) off on average for the rest.", "smiles": "C=C[Si](C)(C)O[SiH3] + O >> C=C[Si](C)(C)O + O[SiH3]", "free_energy_at_25_C_kJ_per_mol": {"ωB97M-V": 8.2, "PBE0-D3(BJ)": 9.3, "r²SCAN-D4": 7.7, "LC-ωPBE-D3(BJ)": 11.2, "CCSD(T)": 10.1, "ωB97M-V in C-PCM": 8.5}, "energy_without_thermal_terms_by_ωB97M-V_kJ_per_mol": 22.0}, "starts_in_the_search": 8521, "series": ["Si(CH₃)₂R–OSiH₃, in which what changes is the group R on the centre", "Si(CH=CH₂)(CH₃)₂–OSiH₃ with each etchant"], "structures_ang": {"the separate cluster": ["C 1.241 -2.207 -0.353", "C 0.340 -1.697 0.502", "Si -0.519 -0.058 0.290", "C -0.169 1.046 1.750", "C -2.348 -0.296 0.045", "O 0.083 0.654 -1.090", "Si 1.341 1.527 -1.674", "H 1.537 -1.676 -1.266", "H 1.724 -3.177 -0.188", "H 0.091 -2.290 1.395", "H -0.682 2.016 1.641", "H -0.524 0.575 2.683", "H 0.912 1.236 1.856", "H -2.858 0.675 -0.070", "H -2.552 -0.905 -0.850", "H -2.788 -0.811 0.916", "H 1.604 1.104 -3.071", "H 1.006 2.973 -1.659", "H 2.562 1.310 -0.857"], "the reactants' complex": ["C -1.046 3.393 0.988", "C -0.345 3.055 -0.108", "Si 1.216 2.039 -0.090", "C 2.581 2.936 -0.977", "C 1.691 1.517 1.625", "O 0.896 0.618 -0.955", "Si 0.263 0.271 -2.452", "O -1.656 -3.321 -2.187", "O 1.266 -1.638 0.412", "P -0.095 -2.235 0.952", "O 0.169 -3.769 1.051", "O -0.256 -1.835 2.451", "O -1.244 -1.834 0.083", "O -2.633 0.479 0.505", "O -1.676 0.211 3.018", "O 0.283 -4.952 -1.228", "H -0.746 3.064 1.989", "H -1.950 4.012 0.937", "H -0.707 3.426 -1.079", "H 2.275 3.217 -1.998", "H 3.482 2.305 -1.048", "H 2.848 3.859 -0.435", "H 0.886 0.947 2.111", "H 1.914 2.401 2.244", "H 2.593 0.884 1.596", "H 0.586 -1.140 -2.751", "H -1.204 0.471 -2.446", "H 0.876 1.163 -3.466", "H -1.549 -2.706 -1.421", "H -1.394 -2.808 -2.965", "H 1.168 -0.770 -0.071", "H 0.243 -4.269 0.156", "H -0.801 -0.987 2.673", "H -2.122 -0.325 0.245", "H -2.125 1.230 0.158", "H -1.135 0.986 3.233", "H -2.094 0.419 2.139", "H -0.028 -5.870 -1.187", "H -0.430 -4.447 -1.702"], "saddle 1": ["C 1.880 -0.186 1.217", "C 1.044 0.618 0.544", "Si -0.707 0.982 1.070", "C -2.028 1.128 -0.238", "C -0.980 1.763 2.742", "O -1.096 -0.754 1.610", "Si -1.629 -1.439 3.059", "O -0.199 3.132 0.325", "O 2.307 -1.136 -2.153", "P 1.066 -0.647 -3.023", "O -0.239 -0.981 -2.354", "O 1.090 -1.575 -4.349", "O 1.330 0.779 -3.405", "O -0.684 -2.313 -0.229", "O 1.913 -3.271 -0.625", "O 0.537 3.082 -2.268", "H 2.913 -0.350 0.891", "H 1.574 -0.720 2.124", "H 1.426 1.117 -0.353", "H -1.604 1.456 -1.197", "H -2.544 0.170 -0.396", "H -2.775 1.876 0.073", "H -0.796 2.845 2.726", "H -0.306 1.315 3.490", "H -2.018 1.605 3.078", "H -1.774 -2.882 2.773", "H -0.620 -1.203 4.111", "H -2.924 -0.836 3.433", "H 0.539 3.532 0.811", "H 0.090 3.120 -0.629", "H 2.166 -1.965 -1.604", "H -0.520 -1.788 -1.094", "H 1.857 -1.411 -4.923", "H -1.447 -2.892 -0.390", "H -0.927 -1.475 0.781", "H 1.002 -3.080 -0.310", "H 2.472 -3.214 0.166", "H -0.189 3.396 -2.829", "H 0.800 2.204 -2.654"], "intermediate 1": ["C 1.861 -0.250 1.258", "C 1.090 0.574 0.535", "Si -0.621 1.162 0.993", "C -2.021 1.063 -0.239", "C -0.896 1.834 2.714", "O -1.084 -0.721 1.687", "Si -1.746 -1.340 3.099", "O -0.203 2.964 0.287", "O 2.349 -1.116 -2.196", "P 1.103 -0.585 -3.034", "O -0.198 -0.950 -2.380", "O 1.128 -1.443 -4.408", "O 1.372 0.859 -3.348", "O -0.602 -2.361 -0.226", "O 1.949 -3.287 -0.723", "O 0.402 3.058 -2.217", "H 2.884 -0.499 0.953", "H 1.510 -0.714 2.186", "H 1.523 1.000 -0.378", "H -1.711 1.453 -1.220", "H -2.396 0.041 -0.373", "H -2.852 1.693 0.121", "H -0.630 2.898 2.786", "H -0.285 1.285 3.448", "H -1.954 1.736 3.008", "H -1.980 -2.781 2.858", "H -0.797 -1.147 4.217", "H -3.017 -0.642 3.388", "H 0.481 3.461 0.767", "H 0.044 3.003 -0.706", "H 2.203 -1.960 -1.672", "H -0.477 -1.818 -1.067", "H 1.899 -1.255 -4.968", "H -1.338 -2.967 -0.403", "H -0.908 -1.400 0.938", "H 1.043 -3.084 -0.393", "H 2.519 -3.260 0.060", "H -0.380 3.293 -2.740", "H 0.738 2.203 -2.612"], "saddle 2": ["C 3.589 1.774 -0.938", "C 2.352 2.138 -0.570", "Si 1.093 0.966 0.136", "C -0.556 1.632 0.682", "C 1.433 -0.854 -0.048", "O 0.232 0.975 -1.955", "Si 1.055 1.064 -3.403", "O 1.792 1.094 1.897", "O -1.851 -0.533 -2.001", "P -2.248 -1.618 -1.048", "O -3.684 -2.117 -1.574", "O -1.280 -2.894 -1.189", "O -2.301 -1.330 0.422", "O -3.937 0.520 1.596", "O -0.897 -2.192 2.545", "O 0.627 -0.290 3.672", "H 3.940 0.739 -0.849", "H 4.309 2.491 -1.349", "H 2.059 3.190 -0.692", "H -0.839 1.201 1.654", "H -0.468 2.723 0.813", "H -1.363 1.435 -0.033", "H 2.512 -1.032 0.086", "H 0.905 -1.410 0.741", "H 1.133 -1.260 -1.022", "H 2.234 0.166 -3.401", "H 0.119 0.642 -4.473", "H 1.489 2.459 -3.629", "H 2.752 0.978 1.994", "H 1.323 0.534 2.638", "H -0.595 0.383 -1.955", "H -4.098 -2.789 -1.006", "H -1.084 -3.144 -2.108", "H -4.759 0.049 1.795", "H -3.368 -0.151 1.147", "H -1.377 -1.898 1.727", "H -0.324 -2.917 2.253", "H 0.031 0.257 4.207", "H 0.046 -0.981 3.243"], "the products' complex": ["C -3.956 -2.753 -0.805", "C -3.584 -1.547 -0.348", "Si -2.045 -1.218 0.646", "C -1.013 -2.758 0.812", "C -2.452 -0.465 2.300", "O 0.280 1.806 1.121", "Si -0.206 3.313 1.625", "O 1.398 -0.316 2.515", "O 3.391 -0.689 -1.875", "P 2.252 -0.280 -0.898", "O 2.550 -1.157 0.364", "O 2.184 1.187 -0.584", "O 0.928 -0.792 -1.577", "O 2.410 2.869 -2.746", "O -1.166 -0.069 -0.228", "O 3.566 0.747 -3.981", "H -4.880 -2.904 -1.376", "H -3.352 -3.651 -0.628", "H -4.241 -0.691 -0.567", "H -0.729 -3.160 -0.174", "H -0.089 -2.536 1.369", "H -1.561 -3.543 1.358", "H -3.047 -1.166 2.908", "H -3.033 0.465 2.182", "H -1.531 -0.226 2.857", "H -1.351 3.090 2.534", "H 0.893 4.003 2.344", "H -0.624 4.141 0.466", "H 0.882 0.452 2.179", "H 0.740 -0.941 2.855", "H 3.456 -0.146 -2.751", "H 2.088 -0.859 1.228", "H 1.033 1.698 0.466", "H 3.030 3.584 -2.535", "H 2.312 2.354 -1.910", "H -0.755 0.657 0.300", "H 0.075 -0.522 -1.091", "H 3.152 1.590 -3.656", "H 2.995 0.434 -4.700"], "saddle 3": ["C 1.808 1.525 1.354", "C 0.889 0.737 0.777", "Si -0.960 0.970 0.893", "C -2.091 0.567 -0.536", "C -1.701 1.784 2.402", "O -1.083 -0.831 1.640", "Si -0.963 -1.346 3.234", "O -0.663 2.856 0.072", "O 1.859 -0.800 -2.210", "P 0.576 -0.904 -3.157", "O -0.464 -1.792 -2.533", "O 1.117 -1.602 -4.513", "O 0.204 0.490 -3.562", "O -0.450 -2.531 -0.014", "O 2.294 -2.655 -0.276", "O 0.714 2.704 -2.155", "H 2.879 1.294 1.312", "H 1.534 2.435 1.899", "H 1.239 -0.165 0.261", "H -2.915 1.300 -0.551", "H -1.556 0.655 -1.492", "H -2.526 -0.439 -0.469", "H -0.931 1.967 3.169", "H -2.489 1.159 2.849", "H -2.152 2.754 2.145", "H -0.528 -2.759 3.189", "H 0.031 -0.514 3.945", "H -2.283 -1.230 3.891", "H -0.145 2.818 -0.796", "H -1.474 3.356 -0.114", "H 1.994 -1.534 -1.555", "H -0.537 -2.207 -0.961", "H 1.298 -2.552 -4.413", "H 0.520 -2.676 0.073", "H -0.816 -1.586 0.886", "H 2.862 -2.287 0.420", "H 2.710 -3.495 -0.529", "H 1.655 2.676 -1.923", "H 0.544 1.858 -2.654"]}, "run_times": ["search by a learned potential (OrbMol-v2) plus a model of solvation (39 atoms): 944 s on 32 vCPUs (Intel Xeon).", "convergence of saddles, with the descents to their ends, by B3LYP-D4 in C-PCM water, in PySCF, 3 runs (39 atoms): 1,537 to 4,398 s each on 16 vCPUs (AMD EPYC).", "relaxation of the lowest candidates by B3LYP-D4 in C-PCM water, in PySCF, 3 runs (39 atoms): 825 to 1,225 s each on 16 vCPUs (AMD EPYC).", "vibrations by B3LYP-D4 in C-PCM water, in PySCF, 12 runs (39 atoms): 776 to 1,938 s each on 32 vCPUs (AMD EPYC, Intel Xeon).", "def2-TZVPD single points in PySCF, in four functionals in SMD water, and in ωB97M-V also in C-PCM and a vacuum, 7 runs (39 atoms): 1,173 to 2,052 s each on 8 vCPUs (AMD EPYC, Intel Xeon).", "search by a learned potential (OrbMol-v2) plus a model of solvation, 3 runs (16 to 20 atoms): 33 to 636 s each on 16 vCPUs (Intel Xeon).", "relaxation of the lowest candidates by B3LYP-D4 in C-PCM water, in PySCF, 4 runs (3 to 19 atoms): 17 to 236 s each on 4 vCPUs (AMD EPYC, Intel Xeon).", "vibrations by B3LYP-D4 in C-PCM water, in PySCF, 2 runs (19 to 20 atoms): 203 to 343 s each on 16 vCPUs (AMD EPYC, Intel Xeon).", "relaxation of the lowest candidates by B3LYP-D4 in C-PCM water, in PySCF (20 atoms): 182 s on 8 vCPUs (AMD EPYC).", "search by a learned potential (OrbMol-v2) plus a model of solvation, 2 runs (3 to 6 atoms): 10 to 18 s each on 4 vCPUs (AMD EPYC).", "vibrations by B3LYP-D4 in C-PCM water, in PySCF, 3 runs (3 to 16 atoms): 7 to 415 s each on 4 vCPUs (AMD EPYC).", "def2-TZVPD single points in PySCF, in four functionals in SMD water, and in ωB97M-V also in C-PCM and a vacuum, 5 runs (3 to 20 atoms): 18 to 569 s each on 4 vCPUs (AMD EPYC, Intel Xeon)."]}